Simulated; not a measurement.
{"formula": "MgIn2Ga", "space_group": "P4/mmm", "property": "relaxed structure and formation energy", "method": {"name": "r²SCAN", "program": "dft", "known_error": "On alloys and other crystals with few anions or none in our tests, it missed measured formation enthalpies by 0.05 eV per atom and volumes by 1.5% on average. Its competing phases and elements may have used any of our builds. Put on one zero, their energies agreed within 0.13 meV per atom in nine of ten, but about one magnetic run in fifty ended in another state."}, "notes": ["A learned potential took the relaxation's first steps, and DFT finished it. No distortion of lower symmetry was looked for, except any that an order of spins or orbitals brings, so the crystal may be unstable against one.", "The hull is built from a list of measured and predicted phases of these elements, in the same method. Most of those were relaxed by a learned potential and then loosely by DFT, which in a few left the potential's cell as it was.", "The states at the Fermi level are averaged over about 0.1 eV.", "The formation energy is relative to hcp Mg, tetragonal In and α-Ga.", "Our list of phases has no other structure of this formula, so none was compared."], "values": {"formation_energy_eV_per_atom": -0.034, "energy_above_hull_meV_per_atom": 74, "cohesive_energy_eV_per_atom": 2.37, "band_gap_eV": 0.0, "states_at_fermi_level_per_eV_per_atom": 0.33, "unenhanced_sommerfeld_coefficient_mJ_per_K2_per_mol_of_atoms": 0.78, "density_g_per_cm3": 6.04, "volume_Å3_per_atom": 22.24, "magnetic_order": "none", "dimensions_of_bonding": 3, "is_polar": false, "nearest_neighbours_Å": {"In–In": 3.15, "Mg–Ga": 3.15}, "neighbours": {"Mg": "4 Ga at 3.15 Å and 8 In at 3.16 Å [cuboctahedron]", "In": "4 In at 3.15 Å, 4 Mg at 3.16 Å and 4 Ga at 3.16 Å [cuboctahedron]", "Ga": "4 Mg at 3.15 Å and 8 In at 3.16 Å [cuboctahedron]"}, "lowest_mixture_of_other_formulas": [{"formula": "MgInGa", "space_group": "F-43m", "share_of_atoms": 0.75, "formation_energy_eV_per_atom": -0.144, "structure_is_from": "Alexandria"}, {"formula": "In", "share_of_atoms": 0.25}], "energy_above_that_mixture_meV_per_atom": 74}, "structure": {"cell": {"a": 4.452, "c": 4.489}, "sites": [["Mg", "1a", 0, 0, 0], ["In", "2e", 0, 0.5, 0.5], ["Ga", "1c", 0.5, 0.5, 0]], "relaxed_in": "r²SCAN", "before_relaxation": {"source": "a calculated one from the Alexandria database", "space_group": "P4/mmm", "cell": {"a": 4.568, "c": 4.427}, "sites": [["Mg", "1a", 0, 0, 0], ["In", "2e", 0, 0.5, 0.5], ["Ga", "1c", 0.5, 0.5, 0]]}}, "notes_on_the_results": {"notes": ["No lower state came from starting with parallel or opposed spins."]}, "run_times": {"relaxation_and_ground_state": ["The learned potential PET-MAD, first guess at the structure, which DFT may not use (4 atoms): 15 s on 4 vCPUs (AMD EPYC).", "r²SCAN single point, 12 runs: from 6 s (4 atoms, 360 k-points, light settings) to 18 s (8 atoms, 180 k-points, spin-polarised, light settings) on 4 vCPUs (Intel Xeon), summing to 2.1 min.", "r²SCAN relaxation (4 atoms, 400 k-points, 9 steps): 18 s on 4 vCPUs (Intel Xeon).", "r²SCAN relaxation (4 atoms, 2,420 k-points, 7 steps): 20 s on 16 vCPUs (Intel Xeon).", "r²SCAN single point with band energies (4 atoms, 490 k-points, bands at 224 k-points): 13 s on 4 vCPUs (Intel Xeon).", "Together these used 17 vCPU-minutes."]}}